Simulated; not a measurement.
{"reaction": "SiF3(NHEt) → SiF3(NH2) + C2H4", "what": "Loss of an alkene from NHEt in (ethylamino)trifluorosilane, in the gas", "ligands": {"NHEt": "ethylamido", "NH2": "amido"}, "about": "Each species is calculated as one uncharged molecule in vacuum, in its lowest form found, whatever its form in a real solid, liquid or vapour. Molecules are chosen to fill series, and some have never been made.", "series": ["Loss of an alkene from X in SiF3X, in the gas", "Loss of an alkene from NHEt in Si(NHEt)Z3, in the gas"], "method": {"program": "The DFT code, in Gaussian basis sets, with all electrons and scalar relativity (X2C).", "structures": "Shapes, conformers and spins were searched with the learned potential OrbMol-v2. The lowest few of each spin were then relaxed in PBE0-D3(BJ), which also gave the harmonic vibrations. That used x2c-TZVPPall on C and H, and the energies' basis on other atoms.", "energies": "Single points on those structures, each with a search for lower electronic states, in x2c-TZVPPall (quadruple zeta from K on) with added diffuse functions, and with no counterpoise correction. Open shells are unrestricted, and so is a singlet where that lowers it. Each species has the spin that is lowest in ωB97M-V, which is the main method. ωB97M(2) is a double hybrid.", "CCSD(T)": "On restricted Hartree–Fock orbitals, in x2c-TZVPPall, plus MP2's change on going to x2c-QZVPPall with added diffuse functions. Hf to Hg instead have cc-pwCVTZ-PP and cc-pwCVQZ-PP, with core potentials. The valence is correlated, with any shells just under it, and the rest is frozen. It isn't extrapolated to a complete basis.", "thermal_terms": "An ideal gas at 1 bar, of rigid rotors with PBE0-D3(BJ)'s unscaled harmonic vibrations. The entropy of modes under about 100 cm⁻¹ is damped by Grimme's formula. Only one conformer counts, so entropies and free energies of floppy molecules are rough. All the methods share these terms, and the spin–orbit shift.", "charges_and_bond_orders": "Intrinsic charges and spin populations come from the DFT code's own form of intrinsic atomic orbitals, and bond orders are Wiberg–Mayer indices in similar orbitals.", "spin_orbit_coupling": "Only degenerate radicals' first-order lowering is counted, from their PBE0 orbitals, or for a free atom from the DFT code's built-in PBE atom."}, "check_against_measurements": "This kind of step is unchecked, as the check had no such case. On 16 measured enthalpies of reductive elimination (of H2, CH4, SiH4 or a halogen, mostly from groups 13 and 14), ωB97M-V is off by a mean of 11 kJ/mol (3.7%), and passes the marks that were set beforehand.", "check_of_the_search": "Of 139 random reactions that were searched again, with 2.5 times the effort and other random starts, 0 of 263 species and 2 of 32 saddles came out over 4 kJ/mol lower. The largest fall in a barrier was 41 kJ/mol (13%). The reaction enthalpies moved by a mean of 0.1 kJ/mol (0.04%). That leaves out 1 whose repeat hadn't ended.", "products_less_reactants": {"enthalpy_at_298_K_kJ_per_mol": {"ωB97M-V": 66.1, "PBE0-D3(BJ)": 80.6, "r²SCAN-D4": 70.6, "ωB97M(2)": 67.7, "CCSD(T)": 61.7}, "agreement": "The 5 values agree on its sign. They span 19 kJ/mol, or 29% of ωB97M-V's.", "its_parts_kJ_per_mol": {"ωB97M-V electronic energy": 79.1, "spin–orbit shift": 0.0, "PBE0-D3(BJ) zero-point energy": -16.7, "heating to 298 K": 3.8}, "PBE0-D3(BJ)_entropy_at_298_K_J_per_mol_K": 156, "ωB97M-V_Gibbs_energy_at_1_bar_kJ_per_mol": {"298 K": 19, "500 K": -14, "700 K": -48}, "D3(BJ)_dispersion's_part_of_PBE0's_value_kJ_per_mol": 8.4}, "barrier": {"path": "One step, in the reactant's spin, in which a hydrogen moves from the alkyl group's second carbon to the ligand's donor atom, whose bond to that group breaks. No other mechanism was searched, and one may be faster.", "search": "It's the lowest found in 16 tries with the learned potential OrbMol-v2, refined in PBE0-D3(BJ). Only the potential's own saddle, which lies close by, was followed downhill to both sides.", "check_against_measurements": "This kind of step is unchecked, as the check had no such case. A check on 9 measured activation energies (of β-hydride elimination from alkyls of B, Al and Ga, and of the decay of SiH4, Si2H6 and GeH4) missed its marks, as only 5 gave a saddle in PBE0. With ωB97M-V added for such saddles, 9 of the same cases give one, and ωB97M-V is off by a mean of 10 kJ/mol (6.3%), and most on Si2H6, whose saddle lies under its products. Its changes between like molecules are 83% off, and too few are clear for a verdict.", "from_the_separate_reactants_to_the_saddle_without_tunnelling": {"enthalpy_at_298_K_kJ_per_mol": {"ωB97M-V": 309.3, "PBE0-D3(BJ)": 302.1, "r²SCAN-D4": 285.0, "ωB97M(2)": 313.4, "CCSD(T)": 312.9}, "agreement": "The 5 values agree on its sign. They span 28 kJ/mol, or 9% of ωB97M-V's.", "its_parts_kJ_per_mol": {"ωB97M-V electronic energy": 332.9, "spin–orbit shift": 0.0, "PBE0-D3(BJ) zero-point energy": -23.6, "heating to 298 K": 0.0}, "PBE0-D3(BJ)_entropy_at_298_K_J_per_mol_K": -3, "ωB97M-V_Gibbs_energy_at_1_bar_kJ_per_mol": {"298 K": 310, "500 K": 310, "700 K": 310}, "D3(BJ)_dispersion's_part_of_PBE0's_value_kJ_per_mol": -0.6}, "saddle_in_PBE0-D3(BJ)": {"imaginary_wavenumber_cm⁻¹": 2044, "breaking": [{"bond": "C–H", "length_Å": 1.357, "order": 0.42}, {"bond": "N–C", "length_Å": 2.064, "order": 0.45}], "forming": [{"bond": "N–H", "length_Å": 1.4, "order": 0.35}], "moving_hydrogen's_intrinsic_charge_e": 0.32, "centre's_intrinsic_charge_e": 1.97, "atoms_Å": "Si 0.000 0.000 0.000; F -0.948 -0.889 -0.897; F 1.396 0.070 -0.743; F -0.601 1.463 -0.045; C 2.539 -1.454 2.427; C 2.074 -0.132 2.476; N 0.290 -0.594 1.546; H 1.320 -1.498 1.833; H 3.296 -1.708 1.696; H 2.510 -2.049 3.331; H 1.607 0.275 3.364; H 2.391 0.601 1.745; H -0.493 -0.629 2.188"}}, "rates": {"method": "Transition-state theory for this one path, with no tunnelling or recrossing. It's capped where the step or its reverse would outrun the collisions of hard spheres 5 Å across. It's the forward rate alone, in the high-pressure limit, so a small molecule at a reactor's pressure can be far slower, and a surface far faster. The rates aren't checked against measurements, and an error of 10 kJ/mol changes one 8-fold at 300 °C. The methods share their entropies, whose error can be tenfold too, and isn't in the spread.", "200 °C": {"log10_of_the_rate_per_s": {"ωB97M-V": -21.3, "PBE0-D3(BJ)": -20.5, "r²SCAN-D4": -18.6, "ωB97M(2)": -21.7, "CCSD(T)": -21.7}, "spread_across_methods_in_powers_of_ten": 3.1, "in_ωB97M-V": {"set_by": "the saddle", "ΔH_kJ_per_mol": 310, "log10_of_the_prefactor_of_exp(−ΔH/RT)_per_s": 13.0}}, "300 °C": {"log10_of_the_rate_per_s": {"ωB97M-V": -15.2, "PBE0-D3(BJ)": -14.5, "r²SCAN-D4": -13.0, "ωB97M(2)": -15.6, "CCSD(T)": -15.5}, "spread_across_methods_in_powers_of_ten": 2.6, "in_ωB97M-V": {"set_by": "the saddle", "ΔH_kJ_per_mol": 311, "log10_of_the_prefactor_of_exp(−ΔH/RT)_per_s": 13.1}}, "400 °C": {"log10_of_the_rate_per_s": {"ωB97M-V": -10.9, "PBE0-D3(BJ)": -10.3, "r²SCAN-D4": -9.0, "ωB97M(2)": -11.2, "CCSD(T)": -11.2}, "spread_across_methods_in_powers_of_ten": 2.2, "in_ωB97M-V": {"set_by": "the saddle", "ΔH_kJ_per_mol": 311, "log10_of_the_prefactor_of_exp(−ΔH/RT)_per_s": 13.3}}}, "species": [{"species": "SiF3(NHEt)", "name": "(ethylamino)trifluorosilane", "formula": "C2H6F3NSi", "spin": "singlet", "starts_relaxed": {"by the learned potential": 24, "by DFT, until clearly higher": 3}, "in_PBE0-D3(BJ)": {"bonds_to_the_centre": [{"ligand": "F", "count": 3, "distances_Å": {"Si–F": 1.575}, "bond_order": 0.68, "relaxed_force_constant_N_per_m": 582, "ligand's_intrinsic_charge_e": -0.55}, {"ligand": "NHEt", "count": 1, "distances_Å": {"Si–N": 1.669}, "bond_order": 0.91, "relaxed_force_constant_N_per_m": 524, "ligand's_intrinsic_charge_e": -0.33}], "angles_degrees": {"F–Si–F": [104, 107, 110], "F–Si–N": [109, 112, 115]}, "centre's_charge_e": {"intrinsic": 1.99, "Bader": 3.29}, "dipole_moment_D": 3.07, "highest_filled_level_eV": -7.79, "orbital_gap_eV": 7.4, "zero_point_energy_kJ_per_mol": 243.8, "entropy_at_298_K_J_per_mol_K": 388, "strongest_harmonic_infrared_bands_[cm⁻¹,km/mol]": [[955, 192], [978, 142], [998, 141], [1174, 138], [1445, 99]], "atoms_Å": "Si 0.000 0.000 0.000; F -1.511 0.184 -0.404; F 0.092 -1.297 0.898; F 0.850 -0.352 -1.281; C 2.087 1.537 2.665; C 1.903 1.657 1.165; N 0.539 1.401 0.729; H 3.122 1.745 2.946; H 1.447 2.247 3.194; H 1.831 0.533 3.008; H 2.208 2.652 0.826; H 2.561 0.952 0.651; H -0.142 2.063 1.062"}}, {"species": "SiF3(NH2)", "name": "aminotrifluorosilane", "formula": "H2F3NSi", "spin": "singlet", "starts_relaxed": {"by the learned potential": 24, "by DFT, until clearly higher": 3}, "in_PBE0-D3(BJ)": {"bonds_to_the_centre": [{"ligand": "F", "count": 3, "distances_Å": {"Si–F": 1.574}, "bond_order": 0.68, "relaxed_force_constant_N_per_m": 586, "ligand's_intrinsic_charge_e": -0.55}, {"ligand": "NH2", "count": 1, "distances_Å": {"Si–N": 1.672}, "bond_order": 0.91, "relaxed_force_constant_N_per_m": 495, "ligand's_intrinsic_charge_e": -0.35}], "angles_degrees": {"F–Si–F": [106, 110], "F–Si–N": [109, 110, 116]}, "centre's_charge_e": {"intrinsic": 2.01, "Bader": 3.3}, "dipole_moment_D": 2.81, "highest_filled_level_eV": -8.71, "orbital_gap_eV": 8.16, "zero_point_energy_kJ_per_mol": 92.9, "entropy_at_298_K_J_per_mol_K": 325, "strongest_harmonic_infrared_bands_[cm⁻¹,km/mol]": [[292, 160], [962, 208], [999, 237], [1010, 240], [1577, 78]], "atoms_Å": "Si 0.000 0.000 0.000; F 0.395 -1.449 -0.470; F -0.399 0.886 -1.238; F 1.322 0.638 0.579; N -1.290 -0.088 1.060; H -1.357 -0.803 1.763; H -1.872 0.706 1.259"}}, {"species": "C2H4", "name": "ethylene", "formula": "C2H4", "smiles": "C=C", "spin": "singlet"}], "run_times": ["search over shapes, conformers and spins, with the learned potential OrbMol-v2, 3 runs (6 to 13 atoms): 14 to 29 s each on 4 vCPUs (AMD EPYC).", "PBE0-D3(BJ) relaxations and vibrations, in the DFT code, 3 runs (6 to 13 atoms): 10 to 139 s each on 4 vCPUs (AMD EPYC).", "single points in four functionals, with PBE0's charges and bond orders, in the DFT code, 4 runs (6 to 13 atoms): 17 to 87 s each on 4 vCPUs (AMD EPYC).", "CCSD(T) in a triple-zeta basis, and MP2 in a quadruple-zeta one, in the DFT code, 2 runs (13 atoms): 88 to 98 s each on 16 vCPUs (AMD EPYC, Intel Xeon).", "CCSD(T) in a triple-zeta basis, and MP2 in a quadruple-zeta one, in the DFT code (7 atoms): 13 s on 8 vCPUs (AMD EPYC).", "CCSD(T) in a triple-zeta basis, and MP2 in a quadruple-zeta one, in the DFT code (6 atoms): 5 s on 4 vCPUs (AMD EPYC).", "search for the saddle point, with the learned potential OrbMol-v2 (13 atoms): 172 s on 4 vCPUs (AMD EPYC).", "PBE0-D3(BJ) saddle search and vibrations, in the DFT code (13 atoms): 89 s on 4 vCPUs (AMD EPYC)."]}